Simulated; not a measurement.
{"subject": "Segregation of H as an interstitial to the metastable form of the coincidence interface of Si-terminated NiSi2(111) with O-terminated α-quartz SiO2(0001)", "series": ["Guests as interstitials at the metastable form of the coincidence interface of Si-terminated NiSi2(111) with O-terminated α-quartz SiO2(0001), in which the guest changes", "H as an interstitial at the interfaces of NiSi2 (fluorite), in which the other material or the faces that meet changes"], "method": "Plane-wave PAW r²SCAN in our DFT code, at a cutoff of 540 eV, with no spin–orbit coupling, zero-point energy or entropy. The periodic cell has 179 sites and one guest for every 0.88 nm² of the interface, 10.1 Å from its images. Its size is fixed, and its second interface, whose atoms are held, is 16.7 Å away across the NiSi2. The learned potential PET-MAD proposed forms at the interface from 66 starts. r²SCAN relaxed 7 of those forms, mostly the likeliest to be lowest. The perfect crystal, in a cell of 96 sites, was searched likewise. The potential also started the guest on the host's sites, with that atom pushed into a hole or onto the face, and in further holes. Forms that DFT found lower from those are included. Throughout, the perfect crystal included, the guest is an added atom. It may prefer another sort of site, which isn't compared here. A guest beside a vacancy wasn't tried, and a large one may lie lower there. Nor was it tried on the sites of the SiO2 or inside that, where it may lie lower. Relaxations ran to 0.015 eV/Å, looser than the program's default, on 4 k-points with a Gaussian smearing of 0.25 eV. Each energy is a single point on 24 k-points, at a smearing of 0.15 eV, with a search for lower electronic states, extrapolated to no smearing. In those the program solves a few k-points and interpolates to the rest, which isn't its default, and the search's trials take a coarser mesh. The other cells' meshes are about as dense. The other methods are such single points on r²SCAN's lowest structures, scaled to their own volume of NiSi2: PBEsol (510 eV, lengths × 1.0007) and RPBE (510 eV, lengths × 1.0174). Neighbours are an element's atoms up to 1.25 times as far as its nearest. A segregation energy is a form's energy less that of the guest's lowest form in the perfect crystal, so a negative one means that the interface binds it. Whether the guest would dissolve or precipitate isn't tested.", "known_errors": "In our tests on 6 cases at interfaces, twice the area moved the lowest segregation energy by 0.04 eV on average (8% of the mean size, and at most 0.11 eV), and the change in the work of separation by 0.07 eV on average (8% of the mean size, and at most 0.18 eV). Harder searches on other potentials found a form over 0.05 eV lower, in the bulk or at the interface, in none of 20 random cases, and on the faces in 4 of 20. None of those tests had a compound wire or SiO2. An added guest in a conducting compound has many forms. ", "lab_check": "Too few measurements could be compared to pass or fail our segregation energies at interfaces. Against the only one, a loosely measured enthalpy at Al's interface with Al₂O₃, r²SCAN bound the guest too weakly, by 57% of the measured size.", "clean_interface": {"method": "r²SCAN", "surface_cells_of_wire_and_partner": [7, 4], "angle_between_their_shortest_lattice_vectors_deg": 19.1, "wire_strain_percent": 0, "partner_principal_strains_percent": [2.4, 2.4], "wire_thickness_A": 16.7, "partner_thickness_A": 10.9, "wire_atoms_in_a_full_layer": 21, "wire_atoms_added_at_the_interface": 6, "wires_outer_layers": [{"atoms": 27, "spacing_from_the_partners_first_layer_A": 3.19}], "pairs_across_the_interface": {"Ni-O": {"shortest_A": 3.21}, "Ni-Si": {"shortest_A": 3.96}, "Si-O": {"shortest_A": 1.61, "within_2.12_A": {"pairs_per_nm2": 9.1, "mean_A": 1.64}}, "Si-Si": {"shortest_A": 3.0}}, "a_layer_of_the_wire": "It has 3 planes, over which its values are means. The outermost plane is 1.78 Å from the partner's first layer.", "work_of_separation_J_m2": 5.47, "parted_face": "The faces keep the interface's own arrangement or number of atoms, so they aren't both perfect.", "work_of_adhesion_against_a_perfect_face_J_m2": 4.78, "work_of_parting_one_layer_within_the_wire_J_m2": 2.41, "bonds_that_the_partners_bare_face_formed_A": {"O-O": [1.45, 1.45]}, "partner": "Every layer of it has distorted, by 0.23 to 0.83 Å.", "found_by": "learned potentials' searches over translations and the number of the wire's formula units, with the lowest forms relaxed in r²SCAN. The orientation and termination were chosen, and the interface was kept sharp.", "antisites": "The clean interface already has Ni on a site of the crystal's Si (2.4 Å from the plane). Sites here are named by their atoms in the clean cell. So a guest or vacancy in such an atom's place is really on the other sublattice, and its binding includes that antisite's removal, while the other element in its place restores the crystal's order."}, "doubts": ["Some of these results are doubtful; see the notes after them."], "in_the_perfect_crystal": [{"form": "interstitial", "r²SCAN": {"nearest_site_of_the_clean_cell_A": 2.07, "guest_to_neighbours_A": {"Si": [1.76]}, "guest_Voronoi_volume_A3": 9.3, "largest_move_of_the_host_A": 0.31, "guest_Bader_charge_e": -0.56}}, {"form": "interstitial", "r²SCAN": {"nearest_site_of_the_clean_cell_A": 1.39, "guest_to_neighbours_A": {"Ni": [1.57], "Si": [1.64, 1.64]}, "guest_Voronoi_volume_A3": 9.8, "largest_move_of_the_host_A": 0.25, "guest_Bader_charge_e": -0.72, "above_the_lowest_eV": 0.21}}], "at_the_interface": [{"form": "interstitial, 0.6 Å from the plane", "such_places_per_nm2": 1.14, "r²SCAN": {"nearest_site_of_the_clean_cell_A": 1.53, "guest_to_neighbours_A": {"Si": [1.49]}, "guest_Voronoi_volume_A3": 21.2, "largest_move_of_the_host_A": 0.07, "guest_Bader_charge_e": -0.66, "segregation_energy_eV": -2.04}}, {"form": "interstitial, 1.5 Å from the plane", "such_places_per_nm2": 1.14, "r²SCAN": {"nearest_site_of_the_clean_cell_A": 1.62, "guest_to_neighbours_A": {"Ni": [1.54, 1.74], "Si": [2.08, 2.6]}, "guest_Voronoi_volume_A3": 14.6, "largest_move_of_the_host_A": 0.16, "guest_Bader_charge_e": -0.21, "segregation_energy_eV": -2.01}}, {"form": "interstitial, 1.3 Å from the plane", "such_places_per_nm2": 1.14, "r²SCAN": {"nearest_site_of_the_clean_cell_A": 1.59, "guest_to_neighbours_A": {"Si": [1.64], "Ni": [1.67]}, "guest_Voronoi_volume_A3": 18.5, "largest_move_of_the_host_A": 0.1, "guest_Bader_charge_e": -0.52, "segregation_energy_eV": -1.66}}, {"form": "interstitial, 1.3 Å from the plane", "such_places_per_nm2": 1.14, "r²SCAN": {"nearest_site_of_the_clean_cell_A": 1.56, "guest_to_neighbours_A": {"Si": [1.63], "Ni": [1.66]}, "guest_Voronoi_volume_A3": 15.2, "largest_move_of_the_host_A": 0.12, "guest_Bader_charge_e": -0.54, "segregation_energy_eV": -1.62}}, {"form": "interstitial, 1.5 Å from the plane", "such_places_per_nm2": 1.14, "r²SCAN": {"nearest_site_of_the_clean_cell_A": 1.68, "guest_to_neighbours_A": {"Ni": [1.62, 1.68, 1.94]}, "guest_Voronoi_volume_A3": 11.4, "largest_move_of_the_host_A": 0.13, "guest_Bader_charge_e": -0.2, "segregation_energy_eV": -1.58}}, {"form": "interstitial, 0.8 Å from the plane", "such_places_per_nm2": 1.14, "r²SCAN": {"nearest_site_of_the_clean_cell_A": 1.29, "guest_to_neighbours_A": {"Ni": [1.64, 1.64], "Si": [1.93]}, "guest_Voronoi_volume_A3": 13.2, "largest_move_of_the_host_A": 1.06, "guest_Bader_charge_e": -0.28, "segregation_energy_eV": -1.46}}], "lowest_form": {"segregation_energy_eV": {"r²SCAN": -2.04, "PBEsol": -1.57, "RPBE": -1.71}, "agreement": "The methods agree on the sign. In r²SCAN, PBEsol and RPBE the interface binds the guest. They span 0.47 eV, or 23% of the largest.", "second_code": "On the same structures and the relaxations' k-points, VASP's r²SCAN differs from our DFT code's by +0.022 eV, or 1.1% of the value."}, "cohesion": {"method": "The cell is parted between its two materials by 13 Å of vacuum, with a dipole correction, and relaxed. The change in the work of separation is the guest's energy on the faces less that in its lowest form at the interface (Rice and Wang's measure), so a positive one strengthens it and a negative one embrittles it. This is ideal brittle parting, with no plasticity, and it matters only as far as the guest gathers there. r²SCAN relaxed 5 of the potential's forms on the faces. The two materials stay joined at the cell's second interface.", "lab_check": "This sort missed its lab check, of the sign of a guest's effect on adhesion. With the guest in the lowest form that counted on either face, r²SCAN (in some cases r²SCAN+rVV10) had the right sign in 12 of 13 cases where it lowers a measured adhesion, and in 6 of 11 where it raises one (3 of 11 before we found values on oxides' faces unsound, and stopped counting them). With the guest kept on the wire's face those were 9 of 13 and 9 of 11. Most of the measurements are loose, and a bare face can be far more reactive than a real one.", "doubts": ["The bare oxygen-rich face is far more reactive than a real one, and the lowest way of pairing its oxygens wasn't searched for.", "Some of these results are doubtful; see the notes after them."], "with_the_guest_on_the_face_of_the_wire": {"form": "added, 0.8 Å beyond the outermost plane of the face of NiSi2", "r²SCAN": {"guest_to_neighbours_A": {"Si": [1.49]}, "largest_move_of_the_host_A": 1.69, "guest_Bader_charge_e": -0.67, "change_in_work_function_eV": 0.07, "segregation_energy_eV": -2.43}, "change_in_work_of_separation_eV_per_guest": {"r²SCAN": -0.39, "PBEsol": -0.38, "RPBE": -0.46}, "at_this_coverage": {"r²SCAN": {"J_m2": -0.07, "percent_of_the_clean_work": -1.3}}, "agreement": "The methods agree on the sign. In r²SCAN, PBEsol and RPBE it lowers the work of this parting, which may not be the easiest. They span 0.08 eV, or 17% of the largest."}, "with_the_guest_on_the_face_of_the_other_material": "No value is given. That parting may be the easier one.", "notes_on_the_results": {"doubts": ["A form that counts on the faces moves three or more of the host's atoms by over 0.6 Å in this narrow cell, so its energy may depend on the coverage. ", "In r²SCAN, PBEsol and RPBE, on the faces, the cell without the guest is magnetic, and the guest can change its moments.", "The clean NiSi2 parts more easily within itself, so this isn't where the joint would break, and its own atoms may also gain by staying on the other face.", "So its faces are metastable, and the value of a guest that disturbs them is unsure by up to about 1.2 eV."]}}, "structure": {"about": "The lowest form at the interface, relaxed in r²SCAN, in Å, from the guest outwards. The interface is normal to z.", "cell": [[9.52, 3.298, 0.0], [-7.616, 6.596, 0.0], [-0.165, -0.34, 27.524]], "atoms": "H 0.00 0.00 0.00; Si -0.05 -0.04 -1.49; O -1.38 -1.79 1.34; O -2.51 0.68 1.39; Ni 1.91 0.91 -2.31; Si -2.10 -0.63 2.24; Si -0.37 -3.00 0.94; Ni -0.07 -2.28 -2.26; Ni -1.92 1.08 -2.35; O 1.33 0.63 3.01; Si 0.06 2.16 -2.79; O 0.92 -2.88 1.92; O -1.12 -0.19 3.43; O 2.26 2.49 1.33; Si 1.82 -1.20 -2.93; Si -1.93 -1.11 -2.90; O -0.09 3.52 1.24; Si 1.34 3.49 0.38; Si 2.65 1.33 2.39; O 3.49 0.12 1.74; Si 1.84 -3.32 -1.40; Si -3.82 1.31 0.62; Si -1.97 3.23 -1.55; Si 3.84 -0.03 -1.46; Ni 1.79 3.27 -1.75; Si 0.29 0.13 4.13; Si -3.88 0.11 -1.44; Si -2.06 -3.29 -1.51; Ni -0.23 -4.36 -0.69; Si 4.35 -0.81 0.74; O -3.47 -1.24 2.85; Si 3.84 -2.97 -0.05; Ni -3.85 -2.12 -2.23; Ni 3.73 -2.27 -2.34; Si 1.85 1.02 -4.54; Ni -0.21 4.46 -2.30; Si -0.07 -2.28 -4.52; Si -1.96 1.04 -4.58; O 0.78 -1.21 4.90; Si 3.69 2.24 -2.75; O -1.87 3.62 3.19; Si -3.84 2.13 -3.03; O 0.07 1.32 5.19; O 3.53 1.97 3.59; O 3.09 -3.09 3.24; Si -0.13 -4.50 -3.04; O -5.06 1.43 1.71; Ni -0.05 2.14 -5.32; Ni 1.82 -1.19 -5.35; Ni -1.96 -1.17 -5.33; Si -0.06 -0.06 -6.07; O 5.84 -0.99 1.42; Si -4.47 -1.12 4.11; Si -0.09 4.34 -4.54; Ni -5.75 1.20 -2.33; Si 3.73 -2.27 -4.59; Si -3.88 -2.21 -4.49; O -0.65 -3.46 5.27; Si 0.02 -2.16 5.98; O 1.11 3.77 5.03; Si -0.55 -4.72 4.29; Si 5.58 -1.05 -2.96; O -4.36 0.32 4.84; Si 0.62 2.59 6.01; O 4.43 -1.36 4.74; Si 4.41 -2.85 4.13; O -3.28 2.66 5.32; Si -5.71 2.60 2.63; Ni 3.75 2.15 -5.29; O -1.19 -1.31 6.62; O -4.04 -2.27 5.16; Ni -3.88 2.13 -5.38; Ni -0.10 -4.45 -5.40; Si 1.84 3.23 -6.05; Si 3.71 -0.04 -6.06; Si -1.96 3.24 -6.06; Si -3.87 -0.07 -6.07; Si 1.82 -3.37 -6.12; Si -2.00 -3.34 -6.09; Si -3.96 1.36 6.00; Si 6.72 -2.09 2.24; Si -5.80 1.06 -4.56; O 1.89 2.13 6.90; O -2.83 0.75 6.95; O -0.63 3.14 6.85; O 3.64 0.07 6.74; O 1.06 -2.63 7.12; Si 4.93 -0.31 5.86; Ni 5.62 -1.12 -5.33; O -6.66 1.84 3.68; Si -0.06 2.14 -7.63; Si -1.94 -0.37 7.68; Si 1.82 -1.18 -7.66; Si -1.97 -1.16 -7.65; Si 2.80 1.05 7.70; Ni -0.07 -0.06 -8.42; O 7.85 -1.27 3.11; O -0.84 0.43 8.56; O 1.80 0.05 8.50; Si 3.74 2.15 -7.62; O -5.27 1.72 6.90; Si -3.88 2.14 -7.67; Si -0.08 -4.44 -7.68; Si 1.62 -3.89 7.97; O -2.95 -1.32 8.51; O 6.16 -0.94 6.72; Ni 1.84 3.25 -8.38; Ni 3.72 -0.05 -8.39; Ni -1.96 3.25 -8.38; Ni -3.88 -0.06 -8.41; Ni -2.00 -3.34 -8.44; Ni 1.83 -3.37 -8.47; Si 1.83 1.06 -9.17; Si -1.98 1.05 -9.17; Si 0.51 0.41 9.43; Si -0.08 -2.26 -9.22; Si 5.63 -1.14 -7.64; O 3.85 1.92 8.58; O 0.37 -4.58 8.75; O 4.89 -2.53 8.26; O 2.66 -3.45 9.12; Si -0.06 4.34 -9.17; Si 3.75 -2.25 -9.17; Si 6.37 -2.23 7.70; O 0.92 1.86 10.03; Si -4.27 -1.43 9.42; O 0.23 -0.62 10.64; Si 4.02 -2.74 9.60; Si -0.08 -0.06 -10.78; Si 5.62 1.05 -9.20; Si -0.86 -4.82 9.77; Si -5.78 1.02 -9.22; O 3.59 -1.39 10.40; O -1.41 -3.53 10.59; O -2.66 2.92 10.56; O -4.22 -0.21 10.50; Si 1.83 3.24 -10.74; Si 3.73 -0.04 -10.74; Si -1.96 3.24 -10.73; Si -3.88 -0.06 -10.76; Si 1.85 -3.38 -10.80; Si -1.99 -3.34 -10.78; O 5.30 0.46 10.20; Ni 1.82 1.07 -11.46; Ni -1.98 1.06 -11.48; O 7.40 -2.01 8.91; Ni -0.06 -2.28 -11.54; O 1.52 4.06 10.99; Si 1.44 2.44 11.49; Si 4.34 -0.25 11.35; Si -0.24 -0.41 12.21; Ni -0.06 4.34 -11.45; Ni 3.78 -2.25 -11.46; Si 1.87 -1.12 -12.21; Si -1.99 -1.14 -12.28; Si -0.08 2.16 -12.32; Si -2.20 2.95 12.14; Si -2.10 -3.54 12.11; Si -4.10 -0.36 12.14; Ni 5.61 1.06 -11.50; Ni -5.78 0.99 -11.54; Si 1.71 -3.66 12.35; Si -3.88 2.15 -12.25; Ni -0.27 1.85 12.96; Si -0.08 -4.51 -12.33; Si 3.69 2.10 -12.46; Ni -2.19 -1.43 13.02; Ni 3.46 1.66 12.72; Ni 1.62 -1.53 13.13; Si 5.67 -1.14 -12.33; Si 1.61 0.67 13.64; Si -2.16 0.75 13.57; Ni -4.08 1.78 13.07; Ni -0.23 -4.81 12.96; Si -0.29 -2.61 13.59; Ni 5.55 -1.42 12.93; Si -0.23 4.01 13.66; Si 3.62 -2.55 13.64; Si 5.43 0.76 13.62; Si -5.99 0.58 13.56"}, "notes_on_the_results": {"doubts": ["The clean interface is only metastable. "]}, "run_times": ["relaxations with the learned potential PET-MAD, which propose the guest's sites, 4 runs (96 to 179 atoms): 233 to 1,601 s each on 16 vCPUs (AMD EPYC).", "r²SCAN relaxation in our DFT code, 16 runs (96 to 180 atoms): 122 to 1,719 s each on 8 vCPUs (AMD EPYC, Intel Xeon).", "r²SCAN single point, with a search for lower electronic states, in our DFT code, 3 runs (96 to 97 atoms): 524 to 617 s each on 8 vCPUs (AMD EPYC).", "PBEsol stresses of the perfect crystal, for its lattice, in our DFT code (3 atoms): 6 s on 16 vCPUs (AMD EPYC).", "PBEsol single point, with a search for lower electronic states, in our DFT code, 2 runs (96 to 97 atoms): 256 to 288 s each on 8 vCPUs (AMD EPYC, Intel Xeon).", "RPBE stresses of the perfect crystal, for its lattice, in our DFT code (3 atoms): 6 s on 16 vCPUs (AMD EPYC).", "RPBE single point, with a search for lower electronic states, in our DFT code, 2 runs (96 to 97 atoms): 368 to 487 s each on 8 vCPUs (Intel Xeon).", "r²SCAN single point, with a search for lower electronic states, in our DFT code, 3 runs (179 to 180 atoms): 811 to 1,719 s each on 16 vCPUs (AMD EPYC, Intel Xeon).", "r²SCAN single point, with a search for lower electronic states, in our DFT code, 6 runs (179 to 180 atoms): 42 to 137 s each on one H200.", "r²SCAN single point, with a search for lower electronic states, in our DFT code, 3 runs (179 to 180 atoms): 52 to 125 s each on one H100.", "PBEsol single point, with a search for lower electronic states, in our DFT code, 4 runs (179 to 180 atoms): 26 to 80 s each on one H200.", "PBEsol single point, with a search for lower electronic states, in our DFT code (179 atoms): 597 s on 16 vCPUs (Intel Xeon).", "RPBE single point, with a search for lower electronic states, in our DFT code, 4 runs (179 to 180 atoms): 25 to 81 s each on one H200.", "RPBE single point, with a search for lower electronic states, in our DFT code (179 atoms): 441 s on 16 vCPUs (AMD EPYC).", "r²SCAN relaxation in our DFT code (179 atoms): 1,198 s on 16 vCPUs (AMD EPYC).", "r²SCAN relaxation in our DFT code, 8 runs (179 to 180 atoms): 29 to 60 s each on one H200.", "r²SCAN relaxation in our DFT code, 2 runs (179 to 180 atoms): 48 to 52 s each on one H100.", "PBEsol single point, with a search for lower electronic states, in our DFT code (180 atoms): 72 s on one H100.", "RPBE single point, with a search for lower electronic states, in our DFT code (180 atoms): 77 s on one H100."]}